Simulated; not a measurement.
{"material": "Sn(100) on Al₂O₃(0001) (corundum structure)", "family": "metal films on oxides and halides", "design": {"metal": "Sn(100)", "substrate": "Al2O3(0001)"}, "interface": "Sn(100) on Al₂O₃(0001) (corundum structure)", "metal_structure": "β-tin", "model": "A clean film on a clean face, at 0 K. It is strained to a common cell with at least six of its atoms to a layer, and never to a smaller one or a multiple of that, even where the two lattices match, so it usually meets the face at many different sites. The work of adhesion is the work to part them, or twice the metal's surface energy if that is less. The contact angle follows from it by the Young–Dupré equation.", "method": "r²SCAN+rVV10 with PAW at 450 eV, in the DFT code. The learned potential PET-MAD searched for the face's reconstruction and the film's placing, and DFT relaxed the lowest that it found, with the ceramic's lower half held and the film's outer layers rigid. There is no dipole correction. Each material's crystal and surface energy, and an insulator's band edges, were calculated once beforehand, and aren't among this design's timed runs.", "check_against_measurements": {"summary": "The work of adhesion was compared with published wetting, mostly read at second hand (Harding 1970, Ogino 1973, Li 1992, Gladkikh 2015, and others). Nearly all is of liquid drops, whose works were divided by 0.78, the median ratio of the liquids' measured tensions to the calculated surface energies. On 46 pairs, changes were 0.73 J/m² off, against 0.84 for predicting none, but changes of substrate alone were no better than predicting none, and Fe, Co and Ni on silica came out about 1 J/m² too low. So the least change is supported only for a change of metal. A single contact angle, fitted to all pairs, does better, at 0.60. Pairs that reacted in the laboratory were left out, though some are allowed here, such as Ti on MgO. The angle was not scored, and the height and the barrier are unchecked. Three pairs that were found later, on Y₂O₃ and BaTiO₃, were missed by 0.4 to 0.6 J/m², and leave those figures nearly as they are. Only 16 of the listed crystals were compared, so the rest are unchecked, as are films of Sb, Bi and compounds.", "properties": {"work of adhesion": {"bar": "missed, with an error in a change of 0.73 J/m² where at most 0.45 was allowed, and 73% of signs right where 80% were needed", "least_change_taken_as_resolved": "0.8 J/m²"}}, "failed": {"a work of adhesion's change between two substrates": "an error in a change of 0.68 J/m², against a bar of 0.45 and 0.60 for predicting no change"}}, "known_limit": "The work to part is the strained film's, while the metal's surface energy is the unstrained one. The contact angle, the cap on the work of adhesion and any interface energy therefore mix the two, and may be biased where the strain changes the film's area by over 5%, as it does in this cell. The size of that bias wasn't calculated.", "warnings": ["To fit the cell, the film is strained by over 7% in one direction, far more than a thick film would hold. The work to part is that strained film's, while the metal's surface energy, which sets the contact angle and caps the work of adhesion, is the unstrained one."], "work_of_adhesion_J_per_m2": 0.67, "work_to_part_J_per_m2": 0.67, "work_to_part_before_sides_relax_J_per_m2": 1.21, "work_to_part_by_PET_MAD_J_per_m2": 0.32, "contact_angle_degrees": 83, "metal_surface_energy_J_per_m2": 0.59, "ceramic_surface_energy_mean_of_both_faces_J_per_m2": 2.13, "first_layer_above_highest_ceramic_atom_angstrom": 2.46, "first_layer_to_nearest_ceramic_atom": {"Sn–Al": {"least_angstrom": 2.83, "mean_angstrom": 3.23}, "Sn–O": {"least_angstrom": 2.22, "mean_angstrom": 3.13}}, "area_angstrom2": 117.3, "film_principal_strains": [0.0701, -0.0127], "angle_as_laid_between_film_shortest_in_plane_bond_and_face_shortest_repeat_degrees": 12.2, "k_mesh": [3, 2, 1], "electron_barrier_with_HSE06_edges_eV": 4.75, "ceramic_HSE06_gap_on_its_mesh_eV": 8.16, "barrier_range_over_the_middle_atoms_eV": 1.03, "barrier_definition": "The bulk's HSE06 conduction edge, lined up on the electrostatic potential at the slab's middle atoms, less the slab's r²SCAN+rVV10 Fermi level. The range is the span of those atoms' line-ups. That span is between single sites of a thin, relaxed slab, and isn't the mean's error. In 101 test designs the innermost atoms alone moved the mean by at most about 0.25 eV.", "bulk_HSE06_and_r2SCAN_edges_seconds_on_16_CPUs": 27, "structure_relaxed_by_PET_MAD": {"cell_angstrom": [[-9.504, 0.0, 0.0], [2.376, -12.346, 0.0], [0.0, 0.0, 29.376]], "elements": ["Al", "Al", "Al", "Al", "Al", "Al", "O", "O", "O", "O", "O", "O", "O", "O", "O", "O", "O", "O", "O", "O", "O", "O", "O", "O", "Al", "Al", "Al", "Al", "Al", "Al", "Al", "Al", "Al", "Al", "Al", "Al", "O", "O", "O", "O", "O", "O", "O", "O", "O", "O", "O", "O", "O", "O", "O", "O", "O", "O", "Al", "Al", "Al", "Al", "Al", "Al", "Al", "Al", "Al", "Al", "Al", "Al", "O", "O", "O", "O", "O", "O", "O", "O", "O", "O", "O", "O", "O", "O", "O", "O", "O", "O", "Al", "Al", "Al", "Al", "Al", "Al", "Al", "Al", "Al", "Al", "Al", "Al", "O", "O", "O", "O", "O", "O", "O", "O", "O", "O", "O", "O", "O", "O", "O", "O", "O", "O", "Al", "Al", "Al", "Al", "Al", "Al", "Sn", "Sn", "Sn", "Sn", "Sn", "Sn", "Sn", "Sn", "Sn", "Sn", "Sn", "Sn", "Sn", "Sn", "Sn", "Sn", "Sn", "Sn", "Sn", "Sn", "Sn", "Sn", "Sn", "Sn", "Sn", "Sn", "Sn", "Sn", "Sn", "Sn", "Sn", "Sn", "Sn", "Sn", "Sn", "Sn", "Sn", "Sn", "Sn", "Sn", "Sn", "Sn", "Sn", "Sn", "Sn", "Sn", "Sn", "Sn"], "positions_angstrom": [[-4.754, -5.49, 5.5], [-7.13, -1.374, 5.5], [-0.002, -5.49, 5.5], [-2.378, -1.374, 5.5], [-2.378, -9.605, 5.5], [-7.13, -9.605, 5.5], [-0.876, -6.924, 5.658], [-3.252, -2.809, 5.658], [-5.628, -6.924, 5.658], [-8.004, -2.809, 5.658], [1.5, -11.04, 5.658], [-3.252, -11.04, 5.658], [-3.074, -5.529, 5.659], [-5.45, -1.413, 5.659], [-7.826, -5.529, 5.659], [-0.698, -1.413, 5.659], [-0.698, -9.644, 5.659], [-5.45, -9.644, 5.659], [-3.183, -8.13, 5.658], [-5.559, -4.015, 5.658], [-7.935, -8.13, 5.658], [-0.807, -4.015, 5.658], [-0.807, -12.246, 5.658], [-5.559, -12.246, 5.658], [-4.754, -8.233, 6.536], [-7.13, -4.117, 6.536], [-0.002, -8.233, 6.536], [-2.378, -4.117, 6.536], [-4.754, -0.002, 6.536], [-0.002, -0.002, 6.536], [-2.378, -6.861, 6.803], [-4.754, -2.745, 6.803], [-7.13, -6.861, 6.803], [-0.002, -2.745, 6.803], [-0.001, -10.976, 6.803], [-4.754, -10.976, 6.803], [-1.479, -8.235, 7.804], [-3.855, -4.12, 7.804], [-6.231, -8.235, 7.804], [-8.607, -4.12, 7.804], [-1.479, -0.004, 7.804], [-6.231, -0.004, 7.804], [-6.387, -5.394, 7.804], [-8.763, -1.279, 7.804], [-1.635, -5.394, 7.804], [-4.011, -1.279, 7.804], [-4.011, -9.51, 7.804], [0.742, -9.51, 7.804], [-4.017, -6.95, 7.804], [-6.393, -2.835, 7.804], [0.735, -6.95, 7.804], [-1.641, -2.835, 7.804], [-1.641, -11.066, 7.804], [-6.394, -11.066, 7.804], [-4.752, -5.487, 8.661], [-7.128, -1.372, 8.661], [-0.0, -5.487, 8.661], [-2.376, -1.372, 8.661], [-2.376, -9.603, 8.661], [-7.128, -9.603, 8.661], [-4.74, -8.228, 9.167], [-7.124, -4.107, 9.158], [0.001, -8.23, 9.017], [-2.389, -4.115, 9.161], [-4.759, -0.013, 9.156], [0.005, -0.002, 9.156], [-3.28, -5.51, 9.996], [-5.659, -1.377, 9.977], [-8.043, -5.515, 9.989], [-0.899, -1.379, 9.969], [-0.788, -9.526, 10.096], [-5.691, -9.585, 9.986], [-5.48, -4.218, 9.994], [-7.854, -0.075, 9.986], [-0.73, -4.256, 9.966], [-3.102, -0.086, 9.965], [-3.092, -8.333, 9.978], [-7.987, -8.286, 10.116], [-5.504, -6.762, 9.988], [-7.87, -2.642, 9.976], [-0.694, -6.886, 10.106], [-3.12, -2.645, 9.974], [-3.086, -10.85, 9.982], [1.63, -10.844, 9.991], [-2.444, -6.862, 11.068], [-4.742, -2.736, 10.998], [-7.077, -6.808, 11.004], [0.016, -2.726, 10.982], [-0.004, -11.051, 11.0], [-4.754, -10.99, 11.014], [-4.754, -5.463, 11.285], [-7.108, -1.367, 11.258], [-0.016, -5.429, 11.274], [-2.367, -1.394, 11.248], [-2.432, -9.612, 11.314], [-7.083, -9.627, 11.28], [-3.938, -6.818, 12.167], [-6.238, -2.679, 12.131], [0.839, -6.816, 12.2], [-1.492, -2.708, 12.085], [-1.512, -10.936, 12.127], [-6.279, -10.946, 12.165], [-1.676, -8.199, 12.139], [-4.025, -4.071, 12.162], [-6.435, -8.175, 12.15], [0.727, -4.066, 12.12], [0.736, -12.315, 12.108], [-4.02, -12.298, 12.134], [-1.593, -5.57, 12.134], [-3.938, -1.457, 12.107], [-6.354, -5.543, 12.163], [-8.682, -1.468, 12.123], [0.808, -9.662, 12.216], [-4.008, -9.673, 12.141], [-4.787, -8.23, 12.682], [-7.128, -4.057, 12.609], [-0.045, -8.234, 11.543], [-2.359, -4.096, 12.605], [-4.736, -0.019, 12.602], [0.012, -0.044, 12.606], [-11.362, -9.728, 15.404], [-8.633, -15.93, 15.328], [-8.451, -9.836, 14.438], [-5.402, -15.883, 15.378], [-14.691, -9.796, 15.299], [-11.752, -15.888, 15.231], [-11.513, -12.825, 15.396], [-11.175, -6.715, 15.297], [-8.315, -12.867, 15.286], [-8.203, -6.77, 14.357], [-14.686, -12.841, 15.265], [-14.379, -6.566, 15.357], [-13.311, -12.823, 18.031], [-12.9, -6.686, 18.049], [-10.103, -12.854, 18.049], [-9.735, -6.677, 18.016], [-6.931, -12.782, 17.96], [-6.65, -6.625, 17.977], [-12.828, -9.757, 18.091], [-10.024, -15.953, 17.986], [-9.572, -9.776, 18.024], [-6.845, -15.947, 18.046], [-6.496, -9.715, 18.0], [-13.14, -15.908, 18.025], [-11.728, -9.749, 20.943], [-8.956, -15.922, 20.943], [-8.56, -9.749, 20.943], [-5.788, -15.922, 20.943], [-14.896, -9.749, 20.943], [-12.124, -15.922, 20.943], [-11.134, -12.835, 20.943], [-10.738, -6.662, 20.943], [-7.966, -12.835, 20.943], [-7.57, -6.662, 20.943], [-14.302, -12.835, 20.943], [-13.906, -6.662, 20.943], [-13.51, -12.835, 23.876], [-13.114, -6.662, 23.876], [-10.342, -12.835, 23.876], [-9.946, -6.662, 23.876], [-7.174, -12.835, 23.876], [-6.778, -6.662, 23.876], [-12.52, -9.749, 23.876], [-9.748, -15.922, 23.876], [-9.352, -9.749, 23.876], [-6.58, -15.922, 23.876], [-6.184, -9.749, 23.876], [-12.916, -15.922, 23.876]]}, "structure_relaxed_by_DFT": {"cell_angstrom": [[-9.504, 0.0, 0.0], [2.376, -12.346, 0.0], [0.0, 0.0, 29.376]], "elements": ["Al", "Al", "Al", "Al", "Al", "Al", "O", "O", "O", "O", "O", "O", "O", "O", "O", "O", "O", "O", "O", "O", "O", "O", "O", "O", "Al", "Al", "Al", "Al", "Al", "Al", "Al", "Al", "Al", "Al", "Al", "Al", "O", "O", "O", "O", "O", "O", "O", "O", "O", "O", "O", "O", "O", "O", "O", "O", "O", "O", "Al", "Al", "Al", "Al", "Al", "Al", "Al", "Al", "Al", "Al", "Al", "Al", "O", "O", "O", "O", "O", "O", "O", "O", "O", "O", "O", "O", "O", "O", "O", "O", "O", "O", "Al", "Al", "Al", "Al", "Al", "Al", "Al", "Al", "Al", "Al", "Al", "Al", "O", "O", "O", "O", "O", "O", "O", "O", "O", "O", "O", "O", "O", "O", "O", "O", "O", "O", "Al", "Al", "Al", "Al", "Al", "Al", "Sn", "Sn", "Sn", "Sn", "Sn", "Sn", "Sn", "Sn", "Sn", "Sn", "Sn", "Sn", "Sn", "Sn", "Sn", "Sn", "Sn", "Sn", "Sn", "Sn", "Sn", "Sn", "Sn", "Sn", "Sn", "Sn", "Sn", "Sn", "Sn", "Sn", "Sn", "Sn", "Sn", "Sn", "Sn", "Sn", "Sn", "Sn", "Sn", "Sn", "Sn", "Sn", "Sn", "Sn", "Sn", "Sn", "Sn", "Sn"], "positions_angstrom": [[-4.754, -5.49, 5.5], [-7.13, -1.374, 5.5], [-0.002, -5.49, 5.5], [-2.378, -1.374, 5.5], [-2.378, -9.605, 5.5], [-7.13, -9.605, 5.5], [-0.876, -6.924, 5.658], [-3.252, -2.809, 5.658], [-5.628, -6.924, 5.658], [-8.004, -2.809, 5.658], [1.5, -11.04, 5.658], [-3.252, -11.04, 5.658], [-3.074, -5.529, 5.659], [-5.45, -1.413, 5.659], [-7.826, -5.529, 5.659], [-0.698, -1.413, 5.659], [-0.698, -9.644, 5.659], [-5.45, -9.644, 5.659], [-3.183, -8.13, 5.658], [-5.559, -4.015, 5.658], [-7.935, -8.13, 5.658], [-0.807, -4.015, 5.658], [-0.807, -12.246, 5.658], [-5.559, -12.246, 5.658], [-4.754, -8.233, 6.536], [-7.13, -4.117, 6.536], [-0.002, -8.233, 6.536], [-2.378, -4.117, 6.536], [-4.754, -0.002, 6.536], [-0.002, -0.002, 6.536], [-2.378, -6.861, 6.803], [-4.754, -2.745, 6.803], [-7.13, -6.861, 6.803], [-0.002, -2.745, 6.803], [-0.001, -10.976, 6.803], [-4.754, -10.976, 6.803], [-1.479, -8.235, 7.804], [-3.855, -4.12, 7.804], [-6.231, -8.235, 7.804], [-8.607, -4.12, 7.804], [-1.479, -0.004, 7.804], [-6.231, -0.004, 7.804], [-6.387, -5.394, 7.804], [-8.763, -1.279, 7.804], [-1.635, -5.394, 7.804], [-4.011, -1.279, 7.804], [-4.011, -9.51, 7.804], [0.742, -9.51, 7.804], [-4.017, -6.95, 7.804], [-6.393, -2.835, 7.804], [0.735, -6.95, 7.804], [-1.641, -2.835, 7.804], [-1.641, -11.066, 7.804], [-6.394, -11.066, 7.804], [-4.752, -5.487, 8.661], [-7.128, -1.372, 8.661], [0.0, -5.487, 8.661], [-2.376, -1.372, 8.661], [-2.376, -9.603, 8.661], [-7.128, -9.603, 8.661], [-4.738, -8.228, 9.154], [-7.123, -4.109, 9.147], [0.001, -8.23, 9.007], [-2.387, -4.114, 9.15], [-4.755, -0.011, 9.146], [0.005, -0.002, 9.146], [-3.279, -5.509, 9.994], [-5.655, -1.376, 9.974], [-8.043, -5.512, 9.985], [-0.899, -1.38, 9.966], [-0.789, -9.524, 10.095], [-5.69, -9.586, 9.983], [-5.479, -4.218, 9.991], [-7.851, -0.077, 9.981], [-0.729, -4.256, 9.966], [-3.099, -0.086, 9.966], [-3.091, -8.333, 9.975], [-7.985, -8.289, 10.11], [-5.502, -6.761, 9.984], [-7.866, -2.642, 9.972], [-0.694, -6.882, 10.099], [-3.118, -2.644, 9.972], [-3.083, -10.85, 9.981], [1.631, -10.846, 9.988], [-2.441, -6.864, 11.056], [-4.74, -2.735, 10.99], [-7.08, -6.809, 10.992], [0.018, -2.73, 10.974], [0.004, -11.048, 11.0], [-4.75, -10.989, 11.004], [-4.754, -5.465, 11.275], [-7.106, -1.366, 11.248], [-0.012, -5.43, 11.274], [-2.364, -1.392, 11.243], [-2.424, -9.612, 11.308], [-7.083, -9.63, 11.275], [-3.934, -6.819, 12.155], [-6.236, -2.679, 12.122], [0.849, -6.818, 12.186], [-1.492, -2.708, 12.083], [-1.506, -10.938, 12.123], [-6.275, -10.951, 12.155], [-1.672, -8.197, 12.135], [-4.025, -4.073, 12.155], [-6.431, -8.177, 12.139], [0.731, -4.066, 12.118], [0.745, -12.319, 12.106], [-4.018, -12.299, 12.129], [-1.591, -5.569, 12.132], [-3.935, -1.456, 12.107], [-6.352, -5.545, 12.154], [-8.679, -1.473, 12.111], [0.81, -9.666, 12.207], [-4.003, -9.674, 12.129], [-4.783, -8.231, 12.66], [-7.122, -4.058, 12.597], [-0.04, -8.236, 11.535], [-2.358, -4.096, 12.601], [-4.737, -0.018, 12.595], [0.022, -0.051, 12.604], [-11.337, -9.692, 15.344], [-8.637, -15.91, 15.269], [-8.424, -9.805, 14.44], [-5.395, -15.893, 15.333], [-14.684, -9.836, 15.235], [-11.734, -15.872, 15.123], [-11.551, -12.813, 15.375], [-11.162, -6.682, 15.206], [-8.397, -12.851, 15.188], [-8.175, -6.762, 14.355], [-14.775, -12.881, 15.215], [-14.415, -6.564, 15.313], [-13.301, -12.846, 17.981], [-12.824, -6.654, 17.976], [-10.062, -12.805, 18.0], [-9.675, -6.673, 17.939], [-6.94, -12.796, 17.868], [-6.593, -6.651, 17.918], [-12.96, -9.752, 18.022], [-10.093, -15.919, 17.909], [-9.682, -9.721, 18.001], [-6.914, -15.922, 18.0], [-6.599, -9.721, 17.903], [-13.199, -15.922, 17.946], [-11.731, -9.746, 20.843], [-8.959, -15.919, 20.843], [-8.563, -9.746, 20.843], [-5.791, -15.919, 20.843], [-14.9, -9.746, 20.843], [-12.127, -15.919, 20.843], [-11.137, -12.833, 20.843], [-10.741, -6.66, 20.843], [-7.969, -12.833, 20.843], [-7.573, -6.66, 20.843], [-14.305, -12.833, 20.843], [-13.909, -6.66, 20.843], [-13.514, -12.833, 23.777], [-13.117, -6.66, 23.777], [-10.345, -12.833, 23.777], [-9.949, -6.66, 23.777], [-7.177, -12.833, 23.777], [-6.781, -6.66, 23.777], [-12.523, -9.746, 23.777], [-9.751, -15.92, 23.777], [-9.355, -9.746, 23.777], [-6.583, -15.92, 23.777], [-6.187, -9.746, 23.777], [-12.919, -15.92, 23.777]]}, "notes_on_the_results": {"warnings": ["The ceramic's highest atom, from which the height is taken, is one Al that stands 0.38 Å higher than the top of the bare face. It needn't have risen alone."]}, "run_times": ["search of a film's placings with PET-MAD (168 atoms): 140 s on 16 vCPUs (AMD EPYC).", "r²SCAN+rVV10 relaxation of a slab, 5 runs (48 to 168 atoms): 64 to 511 s each on 16 vCPUs (AMD EPYC, Intel Xeon).", "r²SCAN+rVV10 levels of a slab (168 atoms): 83 s on 16 vCPUs (AMD EPYC)."]}